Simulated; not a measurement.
{"formula": "BaPdPtGa", "space_group": "R3m", "property": "orbital make-up of the electronic states", "method": {"name": "r²SCAN, with Löwdin's projections of the states", "program": "our DFT code", "known_error": "In our tests on 61 crystals, our DFT code and VASP agreed within 0.05 eV on a centre and 1 point on a share nine times in ten, but another choice of orbitals often changes a share by 10 to 60% of itself, and typically moves a centre by 0.1 eV, or by 0.3 for an early metal's d and 0.7 for a metal's p."}, "notes": ["Our DFT code projects the states on free atoms' orbitals, made orthogonal by Löwdin's method, and our own script averages over energy, so counts and shares are approximate.", "A shell's centre is the mean energy of the middle 80% of its filled states, over all its element's atoms, and its marks are the means around their 10% and 90% points. Its count includes its share of the bonds, so a formally empty shell has one too.", "Energies are from the Fermi level, and states are counted down to −12 eV, or −17 for Ba 5p, Ga 4s and Ga 4p. A shell may have gaps between its marks, so its centre is a mean and needn't be a level. Weight in a distant band can pull a mark far out, and the centre too.", "Densities of states are of both spins, and are converged to about 5%, except beside narrow peaks and in dips. Those at the Fermi level are averaged over about 0.1 eV, so beside a steep edge they take in its tail.", "The rest of the states lies in shells that aren't named, such as most elements' outer s, or in no orbital, as between the atoms. Most metals' empty p shells aren't projected on, so their neighbours' counts and shares take in part of that weight.", "The empty d shell of Ba is projected on for the shares, and not for the counts.", "The d shell of Ba is wide enough to take in part of the neighbours' states, so its weight at the Fermi level can be too high.", "These states are calculated without spin–orbit coupling, which would split Ba 5p and Pt 5d."], "values": {"filled_shells": {"Ba 5p": {"electrons_per_atom": 6.0, "centre_eV": -13.69, "lower_mark_eV": -13.9, "upper_mark_eV": -13.3}, "Pd 4d": {"electrons_per_atom": 9.4, "centre_eV": -2.98, "lower_mark_eV": -4.7, "upper_mark_eV": -1.7}, "Pt 5d": {"electrons_per_atom": 9.2, "centre_eV": -3.14, "lower_mark_eV": -4.7, "upper_mark_eV": -1.7}, "Ga 4s": {"electrons_per_atom": 1.4, "centre_eV": -6.76, "lower_mark_eV": -8.3, "upper_mark_eV": -1.7}, "Ga 4p": {"electrons_per_atom": 2.3, "centre_eV": -3.12, "lower_mark_eV": -5.9, "upper_mark_eV": -0.5}}, "states_at_the_fermi_level_per_eV_per_atom": 0.44, "mean_states_per_eV_per_atom_in_ranges_from_the_fermi_level": {"−1.5 to 0 eV": 0.38, "−0.3 to 0 eV": 0.39, "0 to 0.3 eV": 0.42, "0 to 1.5 eV": 0.51}, "shares_at_the_fermi_level_percent": {"Ga 4p": 28, "Ba 5d": 24, "Pt 5d": 12, "Pd 4d": 11, "Ga 4s": 4, "the rest": 21}, "states_at_the_fermi_level_per_eV_per_atom_of_its_element": {"Ba 5d": 0.43, "Pd 4d": 0.2, "Pt 5d": 0.22, "Ga 4s": 0.061, "Ga 4p": 0.48}}, "structure": {"cell": {"a": 4.406, "c": 16.836}, "sites": [["Ba", "3a", 0, 0, 0], ["Pd", "3a", 0, 0, 0.1961], ["Pt", "3a", 0, 0, 0.8016], ["Ga", "3a", 0, 0, 0.4941]], "relaxed_in": "r²SCAN", "starting_structure": "a calculated one from the Alexandria database"}, "ground_state": {"method": "r²SCAN", "program": "our DFT code", "energy_above_hull_meV_per_atom": 42, "magnetic_order": "none"}, "notes_on_the_results": {"notes": ["Within 1.5 eV of the Fermi level the density of states, per eV and atom and averaged over about 0.1 eV, is highest (0.86) at the upper end of that range. Within 1.5 eV of the Fermi level it is lowest (0.29) at −0.35 eV."]}, "run_times": {"this_property": ["Our DFT code, r²SCAN single point with density of states, 2 runs (4 atoms, 10×10×10 k-mesh, 18×18×18 k-mesh for the density of states): 22 to 24 s each on 16 vCPUs (AMD EPYC).", "Of these, the runs added for the analysis of the shells (methods run: r²SCAN) used 5.9 vCPU-minutes.", "Of these, the runs added for the analysis of the Fermi level (methods run: r²SCAN) used 6.4 vCPU-minutes.", "A calculation may also rest on runs that weren't added for it."]}}